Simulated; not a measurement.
{"material": "P6₃/mmc Pt₂B(0001) on I4/m Ti₄O₅(100)", "family": "joints between two conductors", "design": {"substrate": "Ti4O5", "film": "Pt2B", "fit": 1}, "method": "One abrupt interface between two stoichiometric slabs in vacuum, at 0 K, with the film strained to the substrate. Indices are on the axes of each space group's standard setting. Each crystal was relaxed beforehand in r²SCAN+rVV10 in VASP. The learned potential PET-MAD ranked its faces and endings, and with D3 chose the arrangement, and but for magnetic metals and some other magnets set the film's thinning and inner displacements and each slab's far face, which DFT holds as they are. r²SCAN+rVV10 in our DFT code (PAW, 480 eV, dipole correction) relaxed up to 6 Å on each side of the interface, and the same atoms of each slab alone, for up to three pairs of endings. The values are those of the pair with the highest work of separation less the cost of its two cuts, which is the potential's less what the bare slabs gain in DFT.", "check_against_measurements": {"summary": "The works were compared with published values for 30 pairs. The 6 pairs of solid elements, whose values rest on estimated surface energies, were 0.27 J/m² off (root mean square), but the 24 of a metal on a carbide, nitride or boride, mostly measured as liquid drops and then raised by 28% (the median by which the solid metals' calculated surface energies exceed their liquids' measured surface tensions), were 1.3 J/m² too high on average, and their differences hardly beat predicting none (1.15 against 1.26 J/m²). The work functions of 41 faces, nearly all of elements, were 0.31 eV off, and 0.11 eV too low on average. Works between other compounds, and the distance, are unchecked. About a fifth of the library was added after this comparison: most of its magnets, ordered alloys and semimetals, every crystal of over 24 atoms, and those with Pr, Nd or a noble gas.", "properties": {"work of separation": {"bar": "missed, with an error in a change of 1.18 J/m², against a bar of 0.45 and 1.44 for predicting no change", "least_change_taken_as_resolved": "1.45 J/m²"}, "contact potential": {"bar": "missed, with an error in a change of 0.41 eV, against a bar of 0.30 and 0.82 for predicting no change", "least_change_taken_as_resolved": "0.45 eV"}}}, "warnings": ["Nothing tests how far the two crystals would react in time, or whether this interface could be grown. Other faces, endings or oxygen contents can give very different values."], "caution": "Some of these results are doubtful; see the notes after them.", "substrate": {"formula": "Ti4O5", "space_group": "I4/m", "lattice_lengths_A": [6.59, 6.59, 4.143], "face": "(100)", "cells_in_the_ending": 1, "outer_planes_before_relaxing": "TiO, TiO at 0.7 Å, TiO at 1.4 Å, TiO at 2.0 Å", "on_the_relaxed_bare_face": "each element's outermost atom lies at a depth of 0.0 Å for O and 0.3 Å for Ti", "bare_work_function_eV": 2.79}, "film": {"formula": "Pt2B", "space_group": "P6_3/mmc", "lattice_lengths_A": [2.923, 2.923, 10.326], "face": "(0001)", "cells_in_the_ending": 1, "outer_planes_before_relaxing": "Pt, B at 1.4 Å, Pt at 2.8 Å", "on_the_relaxed_bare_face": "each element's outermost atom lies at a depth of 0.0 Å for Pt and 1.4 Å for B", "note": "The lattice lengths are the unstrained crystal's, and the bare levels the strained film's.", "bare_work_function_eV": 5.41}, "fit": "11 cells of Pt₂B(0001) on 3 of Ti₄O₅(100), with [5-4-10] along [01-1], in 81.9 Å² and 207 atoms; the film is strained by +3.3% and −2.6% in the plane and −0.2% along its normal", "values": {"work_of_separation_J_per_m2": 3.15, "shortest_distance_across_A": 2.44, "contact_potential_eV": 2.62}, "standard_errors": {}, "definitions": {"work_of_separation_J_per_m2": "The energy to part the interface into two relaxed slabs, with the film still strained.", "shortest_distance_across_A": "The shortest distance between an atom of the substrate and one of the film.", "contact_potential_eV": "The film's work function less the substrate's, on the bare faces that join."}, "search": ["the learned potential PET-MAD, with D3's dispersion, relaxed 48 placings of 3 pairs of endings, and has a work of separation of 3.04 J/m² for this one", "Ti₄O₅ ends, before relaxing and in one cell of its face, in TiO, TiO at 0.7 Å, TiO at 1.4 Å, TiO at 2.0 Å", "Pt₂B ends, before relaxing and in one cell of its face, in Pt, B at 1.4 Å, Pt at 2.8 Å"], "other_endings": ["in the same DFT with Ti₄O₅ ending in TiO, TiO at 0.8 Å, O at 1.4 Å, TiO at 2.1 Å, which ranks 0.61 J/m² behind: contact potential +2.80 eV and work of separation 2.65 J/m², with a bare work function of 2.61 eV for Ti₄O₅ and Pt–Ti nearest across (its joined cell's furthest atom, of Ti, moved 1.03 Å)", "in the same DFT with Ti₄O₅ ending in O, TiO at 0.7 Å, TiO at 1.3 Å, TiO at 2.0 Å, which ranks 1.00 J/m² behind: contact potential +2.07 eV and work of separation 2.17 J/m², with a bare work function of 3.34 eV for Ti₄O₅ and Pt–O nearest across (its joined cell's furthest atom, of Ti, moved 1.03 Å)"], "bonding": "shortest distance across 2.44 Å (Pt–Ti, the film's atom first); contacts within 1.17 times their covalent radii and 0.7 Å of both atoms' shortest: Pt–Ti 20.8 per nm² at 2.44–3.16 Å", "structure": {"cell_A": [[4.143, 6.59, 0.0], [-8.287, 6.59, 0.0], [0.0, 0.0, 40.96]], "symbols": "O O Ti O Ti Ti O Ti O O O Ti O Ti Ti O Ti O O O Ti O Ti Ti O Ti O O O Ti O Ti Ti O Ti O O O Ti O Ti Ti O Ti O O O Ti O Ti Ti O Ti O O O Ti O Ti Ti O Ti O O O Ti O Ti Ti O Ti O O O Ti O Ti Ti O Ti O O O Ti O Ti Ti O Ti O O O Ti O Ti Ti O Ti O O O Ti O Ti Ti O Ti O Pt B Pt Pt B Pt Pt B Pt Pt B Pt Pt B Pt Pt B Pt Pt B Pt Pt B Pt Pt B Pt Pt B Pt Pt B Pt Pt B Pt Pt B Pt Pt B Pt Pt B Pt Pt B Pt Pt B Pt Pt B Pt Pt B Pt Pt B Pt Pt B Pt Pt B Pt Pt B Pt Pt B Pt Pt B Pt Pt B Pt Pt B Pt Pt B Pt Pt B Pt Pt B Pt Pt B Pt Pt B Pt Pt B Pt", "substrate_atoms": 108, "positions_from_the_learned_potential_A": [[-4.15, 6.39, 6.67], [-2.08, 11.03, 7.11], [-4.15, 4.64, 7.27], [-4.15, 9.22, 7.61], [-2.07, 9.22, 7.96], [-0.0, 7.32, 8.22], [-2.08, 7.22, 8.5], [-6.22, 5.14, 9.12], [-4.15, 11.91, 9.11], [-2.07, 9.84, 9.75], [-4.14, 7.82, 10.33], [-2.07, 7.98, 10.5], [-6.21, 6.01, 11.08], [-4.14, 12.46, 11.17], [-2.07, 10.6, 11.6], [-4.14, 10.48, 11.79], [-4.14, 8.46, 12.33], [-2.07, 8.63, 12.45], [-4.14, 6.59, 13.05], [-2.07, 11.14, 13.65], [-4.16, 4.75, 13.76], [-4.08, 9.31, 14.29], [-1.98, 9.14, 14.46], [-0.06, 7.36, 14.97], [-2.13, 7.14, 14.99], [-6.18, 5.17, 15.62], [-4.15, 12.0, 15.73], [-2.04, 9.99, 16.26], [-4.09, 7.92, 17.01], [-2.0, 8.15, 16.85], [-6.19, 6.01, 17.61], [-4.14, 12.58, 17.85], [-2.07, 10.94, 18.83], [-4.09, 10.67, 18.26], [-4.1, 8.83, 18.94], [-2.02, 8.97, 18.67], [-4.15, 12.98, 6.67], [2.07, 4.44, 7.11], [-4.15, 11.23, 7.27], [-0.0, 2.63, 7.61], [-6.22, 9.22, 7.96], [-4.15, 7.32, 8.22], [-6.22, 7.22, 8.5], [2.07, 5.14, 9.12], [-0.0, 5.32, 9.11], [-6.22, 9.84, 9.75], [-0.0, 1.23, 10.33], [-6.22, 7.98, 10.5], [2.08, 6.01, 11.08], [0.0, 5.87, 11.17], [2.07, 4.01, 11.6], [0.0, 3.89, 11.79], [0.0, 1.87, 12.33], [-6.21, 8.63, 12.45], [-8.29, 6.59, 13.05], [2.07, 4.55, 13.65], [-4.14, 11.34, 13.75], [0.05, 2.73, 14.28], [-6.13, 9.13, 14.46], [-4.22, 7.36, 14.96], [-6.27, 7.13, 14.98], [2.05, 5.17, 15.61], [0.01, 5.42, 15.76], [2.08, 3.4, 16.26], [0.04, 1.34, 17.03], [-6.16, 8.15, 16.83], [2.08, 5.98, 17.51], [0.08, 6.05, 18.04], [2.18, 4.39, 18.87], [0.06, 4.15, 18.42], [0.06, 2.28, 18.95], [-6.16, 8.96, 18.68], [-0.01, 6.39, 6.67], [-2.08, 4.44, 7.11], [-0.01, 4.64, 7.27], [-0.0, 9.22, 7.61], [-2.07, 2.63, 7.96], [-0.0, 0.73, 8.22], [2.07, 7.22, 8.5], [-2.08, 5.14, 9.12], [-4.15, 5.32, 9.11], [-2.07, 3.25, 9.75], [-0.0, 7.82, 10.33], [2.07, 7.98, 10.5], [-2.07, 6.01, 11.08], [-4.14, 5.87, 11.17], [-2.07, 4.01, 11.6], [-4.14, 3.89, 11.79], [0.0, 8.46, 12.33], [-2.07, 2.04, 12.45], [0.0, 6.59, 13.05], [-2.07, 4.55, 13.65], [-0.0, 4.75, 13.76], [0.06, 9.32, 14.28], [-1.99, 2.55, 14.45], [-0.07, 0.77, 14.95], [2.02, 7.14, 14.97], [-2.02, 5.19, 15.63], [-4.12, 5.42, 15.75], [-2.04, 3.41, 16.23], [0.06, 7.92, 17.06], [2.13, 8.17, 16.82], [-2.0, 5.99, 17.62], [-4.11, 6.0, 17.89], [-2.11, 4.36, 18.93], [-4.14, 4.12, 18.28], [0.08, 8.88, 18.96], [-2.01, 2.44, 18.61], [1.11, 7.2, 34.29], [-0.58, 7.0, 32.96], [1.09, 7.2, 31.51], [-0.62, 7.01, 29.15], [1.06, 7.21, 27.77], [-0.62, 7.0, 26.38], [1.15, 7.2, 23.72], [-0.38, 6.9, 22.36], [0.92, 6.76, 20.48], [-3.41, 3.6, 34.29], [-0.95, 9.99, 32.96], [-3.43, 3.61, 31.51], [-1.0, 10.0, 29.15], [-3.46, 3.61, 27.77], [-1.0, 10.0, 26.38], [-3.42, 3.64, 24.1], [-1.0, 10.0, 22.65], [-3.42, 3.53, 21.34], [-1.15, 5.4, 34.29], [-2.84, 5.2, 32.96], [-1.17, 5.41, 31.51], [-2.88, 5.21, 29.15], [-1.2, 5.41, 27.77], [-2.88, 5.21, 26.38], [-1.08, 5.48, 23.99], [-2.78, 5.15, 22.73], [-1.37, 5.35, 21.2], [-1.91, 11.39, 34.29], [-3.59, 11.19, 32.96], [-1.92, 11.4, 31.51], [-3.63, 11.2, 29.15], [-1.95, 11.4, 27.77], [-3.63, 11.2, 26.38], [-6.0, 4.85, 24.03], [-3.52, 11.16, 22.7], [-6.11, 4.87, 21.26], [-3.79, 6.6, 34.29], [-5.47, 6.4, 32.96], [-3.8, 6.61, 31.51], [-5.52, 6.41, 29.15], [-3.84, 6.61, 27.77], [-5.52, 6.41, 26.38], [-3.73, 6.64, 23.75], [-5.41, 6.44, 22.58], [-3.94, 6.59, 20.34], [-1.53, 8.39, 34.29], [-3.21, 8.2, 32.96], [-1.54, 8.4, 31.51], [-3.26, 8.2, 29.15], [-1.58, 8.4, 27.77], [-3.26, 8.2, 26.38], [-1.47, 8.41, 24.07], [-3.08, 8.29, 22.71], [-1.37, 8.33, 21.28], [3.74, 6.0, 34.29], [2.06, 5.8, 32.96], [3.73, 6.01, 31.51], [2.02, 5.81, 29.15], [3.7, 6.01, 27.77], [2.02, 5.81, 26.38], [-4.49, 12.63, 23.76], [2.12, 5.7, 22.65], [3.72, 6.47, 20.23], [-6.43, 7.79, 34.29], [0.18, 1.01, 32.96], [-6.44, 7.8, 31.51], [0.13, 1.01, 29.15], [-6.47, 7.81, 27.77], [0.13, 1.01, 26.38], [-6.37, 7.8, 24.07], [0.26, 1.08, 22.67], [-6.42, 7.78, 21.27], [-4.17, 9.59, 34.29], [-5.85, 9.39, 32.96], [-4.18, 9.6, 31.51], [-5.89, 9.4, 29.15], [-4.21, 9.6, 27.77], [-5.89, 9.4, 26.38], [-4.13, 9.62, 24.11], [-5.79, 9.35, 22.71], [-4.09, 9.55, 21.36], [-0.78, 2.4, 34.29], [-2.46, 2.2, 32.96], [-0.79, 2.41, 31.51], [-2.5, 2.21, 29.15], [-0.82, 2.41, 27.77], [-2.5, 2.21, 26.38], [-0.76, 2.43, 24.11], [-2.4, 2.32, 22.74], [-0.72, 2.47, 21.38], [1.48, 4.2, 34.29], [-0.2, 4.0, 32.96], [1.47, 4.21, 31.51], [-0.24, 4.01, 29.15], [1.44, 4.21, 27.77], [-0.24, 4.01, 26.38], [1.5, 4.18, 24.09], [-0.16, 4.07, 22.68], [1.63, 4.18, 21.35]], "relaxed_positions_A": [[-4.15, 6.39, 6.67], [-2.08, 11.03, 7.11], [-4.15, 4.64, 7.27], [-4.15, 9.22, 7.61], [-2.07, 9.22, 7.96], [-0.0, 7.32, 8.22], [-2.08, 7.22, 8.5], [-6.22, 5.14, 9.12], [-4.15, 11.91, 9.11], [-2.07, 9.84, 9.75], [-4.14, 7.82, 10.33], [-2.07, 7.98, 10.5], [-6.21, 6.01, 11.08], [-4.14, 12.46, 11.17], [-2.07, 10.6, 11.6], [-4.14, 10.48, 11.79], [-4.14, 8.46, 12.33], [-2.07, 8.63, 12.45], [-4.14, 6.59, 13.05], [-2.07, 11.14, 13.65], [-4.14, 4.75, 13.74], [-4.14, 9.31, 14.27], [-2.07, 9.17, 14.49], [0.01, 7.36, 15.0], [-2.07, 7.15, 15.0], [-6.21, 5.17, 15.61], [-4.15, 12.02, 15.73], [-2.07, 10.0, 16.31], [-4.13, 7.88, 17.05], [-2.05, 8.16, 16.86], [-6.23, 6.0, 17.62], [-4.19, 12.57, 17.93], [-2.11, 10.94, 18.87], [-4.14, 10.69, 18.28], [-4.14, 8.87, 18.95], [-2.07, 8.97, 18.7], [-4.15, 12.98, 6.67], [2.07, 4.44, 7.11], [-4.15, 11.23, 7.27], [-0.0, 2.63, 7.61], [-6.22, 9.22, 7.96], [-4.15, 7.32, 8.22], [-6.22, 7.22, 8.5], [2.07, 5.14, 9.12], [-0.0, 5.32, 9.11], [-6.22, 9.84, 9.75], [-0.0, 1.23, 10.33], [-6.22, 7.98, 10.5], [2.08, 6.01, 11.08], [0.0, 5.87, 11.17], [2.07, 4.01, 11.6], [0.0, 3.89, 11.79], [0.0, 1.87, 12.33], [-6.21, 8.63, 12.45], [-8.29, 6.59, 13.05], [2.07, 4.55, 13.65], [-4.14, 11.34, 13.73], [-0.0, 2.72, 14.26], [-6.22, 9.16, 14.49], [-4.14, 7.36, 14.99], [-6.21, 7.14, 14.99], [2.04, 5.16, 15.6], [-0.01, 5.43, 15.72], [2.05, 3.4, 16.3], [-0.02, 1.31, 17.06], [-6.22, 8.15, 16.84], [2.04, 5.96, 17.51], [0.04, 6.05, 18.15], [2.1, 4.37, 18.92], [0.01, 4.15, 18.43], [0.02, 2.3, 18.98], [-6.2, 8.95, 18.7], [-0.01, 6.39, 6.67], [-2.08, 4.44, 7.11], [-0.01, 4.64, 7.27], [-0.0, 9.22, 7.61], [-2.07, 2.63, 7.96], [-0.0, 0.73, 8.22], [2.07, 7.22, 8.5], [-2.08, 5.14, 9.12], [-4.15, 5.32, 9.11], [-2.07, 3.25, 9.75], [-0.0, 7.82, 10.33], [2.07, 7.98, 10.5], [-2.07, 6.01, 11.08], [-4.14, 5.87, 11.17], [-2.07, 4.01, 11.6], [-4.14, 3.89, 11.79], [0.0, 8.46, 12.33], [-2.07, 2.04, 12.45], [0.0, 6.59, 13.05], [-2.07, 4.55, 13.65], [-0.0, 4.75, 13.72], [-0.0, 9.31, 14.27], [-2.08, 2.58, 14.48], [0.0, 0.77, 14.98], [2.08, 7.14, 14.98], [-2.05, 5.18, 15.63], [-4.14, 5.43, 15.74], [-2.07, 3.41, 16.28], [0.01, 7.88, 17.1], [2.06, 8.17, 16.83], [-2.05, 5.97, 17.63], [-4.15, 6.01, 18.01], [-2.14, 4.37, 18.98], [-4.18, 4.14, 18.31], [0.07, 8.91, 19.04], [-2.06, 2.46, 18.63], [1.07, 7.19, 34.32], [-0.61, 6.99, 32.99], [1.06, 7.19, 31.54], [-0.65, 6.99, 29.18], [1.02, 7.2, 27.8], [-0.66, 6.99, 26.41], [1.14, 7.25, 23.74], [-0.54, 6.99, 22.57], [0.81, 6.8, 20.45], [-3.45, 3.59, 34.32], [-0.99, 9.98, 32.99], [-3.46, 3.6, 31.54], [-1.03, 9.99, 29.18], [-3.5, 3.6, 27.8], [-1.03, 9.99, 26.41], [-3.49, 3.67, 24.1], [-1.02, 10.03, 22.72], [-3.45, 3.54, 21.36], [-1.19, 5.39, 34.32], [-2.87, 5.19, 32.99], [-1.2, 5.4, 31.54], [-2.91, 5.2, 29.18], [-1.24, 5.4, 27.8], [-2.92, 5.2, 26.41], [-1.15, 5.51, 24.02], [-2.84, 5.18, 22.75], [-1.41, 5.38, 21.23], [-1.94, 11.38, 34.32], [-3.63, 11.18, 32.99], [-1.96, 11.39, 31.54], [-3.67, 11.19, 29.18], [-1.99, 11.39, 27.8], [-3.67, 11.19, 26.41], [-6.06, 4.89, 24.03], [-3.6, 11.18, 22.7], [-6.16, 4.87, 21.27], [-3.82, 6.59, 34.32], [-5.51, 6.39, 32.99], [-3.84, 6.6, 31.54], [-5.55, 6.4, 29.18], [-3.87, 6.6, 27.8], [-5.55, 6.4, 26.41], [-3.8, 6.67, 23.76], [-5.48, 6.45, 22.62], [-3.98, 6.7, 20.42], [-1.56, 8.38, 34.32], [-3.25, 8.19, 32.99], [-1.58, 8.39, 31.54], [-3.29, 8.19, 29.18], [-1.61, 8.39, 27.8], [-3.29, 8.19, 26.41], [-1.5, 8.4, 24.1], [-3.13, 8.3, 22.74], [-1.41, 8.37, 21.31], [3.71, 5.99, 34.32], [2.02, 5.79, 32.99], [3.69, 6.0, 31.54], [1.98, 5.8, 29.18], [3.66, 6.0, 27.8], [1.98, 5.8, 26.41], [-4.51, 12.67, 23.79], [2.08, 5.75, 22.69], [3.62, 6.53, 20.25], [-6.46, 7.78, 34.32], [0.14, 1.0, 32.99], [-6.48, 7.79, 31.54], [0.1, 1.0, 29.18], [-6.51, 7.8, 27.8], [0.1, 1.0, 26.41], [-6.4, 7.81, 24.13], [0.18, 1.15, 22.74], [-6.52, 7.79, 21.31], [-4.2, 9.58, 34.32], [-5.89, 9.38, 32.99], [-4.22, 9.59, 31.54], [-5.93, 9.39, 29.18], [-4.25, 9.59, 27.8], [-5.93, 9.39, 26.41], [-4.15, 9.64, 24.11], [-5.83, 9.36, 22.74], [-4.13, 9.55, 21.38], [-0.81, 2.39, 34.32], [-2.5, 2.19, 32.99], [-0.83, 2.4, 31.54], [-2.54, 2.2, 29.18], [-0.86, 2.4, 27.8], [-2.54, 2.2, 26.41], [-0.78, 2.51, 24.11], [-2.43, 2.34, 22.76], [-0.73, 2.55, 21.39], [1.45, 4.19, 34.32], [-0.24, 3.99, 32.99], [1.43, 4.2, 31.54], [-0.28, 4.0, 29.18], [1.4, 4.2, 27.8], [-0.28, 4.0, 26.41], [1.49, 4.18, 24.08], [-0.18, 4.14, 22.7], [1.63, 4.24, 21.37]], "largest_force_eV_per_A": 0.079}, "notes_on_the_results": {"warnings": ["The crystals have begun to react or mix, and the values include that. These atoms have lost at least half of their shortest bonds to their own crystal, and are bonded to the other: 2 Pt of Pt₂B (from B to Ti)."]}, "run_times": ["structure search with the learned potential PET-MAD and D3 (207 atoms): 496 s on 16 vCPUs (AMD EPYC).", "r²SCAN+rVV10 relaxation of a slab in our DFT code, 7 runs (99 to 207 atoms): 118 to 1,564 s each on 16 vCPUs (AMD EPYC, Intel Xeon).", "r²SCAN+rVV10 single point of a slab in our DFT code, 3 runs (207 atoms): 405 to 490 s each on 60 vCPUs (Intel Xeon).", "r²SCAN+rVV10 single point of a slab in our DFT code, 4 runs (99 to 108 atoms): 107 to 267 s each on 16 vCPUs (Intel Xeon)."]}